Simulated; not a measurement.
{"formula": "MgO", "space_group": "Fm-3m", "property": "the elastic constants, and the bulk, shear and Young's moduli, in a hybrid", "method": {"name": "small strains in a hybrid, starting from the crystal as relaxed in r²SCAN0", "program": "dft", "run_in": "r²SCAN0", "as_run": ["The DFT code strained the relaxed crystal in r²SCAN0. Its stresses are corrected for a coarse k-mesh by runs of r²SCAN."], "in_general": "The crystal is strained slightly along each independent direction, in the hybrid that relaxed it and its own magnetic order. Each cell's atoms are relaxed on a coarse k-mesh, and r²SCAN's change of stress on a fine one corrects for that, except in a magnetic or correlated insulator, or where a strain nearly closes r²SCAN's gap. The moduli are Hill's means at 0 K. The DFT code relaxes the crystal and each strained cell's atoms, and gives the stresses. Our own scripts combine them and fit the constants."}, "notes": ["The DFT code strained the relaxed crystal in r²SCAN0. Its stresses are corrected for a coarse k-mesh by runs of r²SCAN."], "values": {"bulk_modulus_in_GPa": 178, "shear_modulus_in_GPa": 144, "Young's_modulus_in_GPa": 340}, "structure": {"cell": {"a": 4.175}, "sites": [["Mg", "4a", 0, 0, 0], ["O", "4b", 0.5, 0.5, 0.5]], "relaxed_in": "r²SCAN0", "starting_structure": "a measured one from the Crystallography Open Database"}, "notes_on_the_results": {"notes": ["Elastic constants in GPa (atoms relaxed under strains of about 1%): C₁₁ = 334, C₁₂ = 99.7, C₄₄ = 165.", "A polycrystal, by Hill's mean: bulk modulus 178 GPa, shear modulus 144 GPa, Young's modulus 340 GPa, Poisson's ratio 0.18.", "Held at the hybrid's lattice and not its own, and with its atoms relaxed, r²SCAN gives a bulk modulus of 182 GPa and a shear modulus of 144 GPa."]}, "run_times": {"this_calculation": ["r²SCAN relaxation in a fixed cell for the elastic constants, 3 runs (2 atoms, 10×10×10 k-mesh, 1 step): 2 to 4 s each on 4 vCPUs (AMD EPYC), summing to 9 s.", "r²SCAN0 relaxation in a fixed cell for the elastic constants, 2 runs (2 atoms, 6×6×6 k-mesh, 1 step): 4 to 7 s each on 16 vCPUs (AMD EPYC).", "r²SCAN single point for the elastic constants, 4 runs (2 atoms): from 1 s (6×6×6 k-mesh) to 3 s (10×10×10 k-mesh) on 4 vCPUs (AMD EPYC), summing to 8 s.", "Together these used 4.1 vCPU-minutes."]}}